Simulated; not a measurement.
{"formula": "Ti6Ru5Ga", "space_group": "Immm", "property": "Bader charges", "method": {"name": "r²SCAN, with Bader's analysis of the density", "program": "our DFT code", "known_error": "In our tests on over 100 crystals, our DFT code's and VASP's mean charges of an element differed by 0.01 e in the median, and by about 0.3 e at most, in perchlorates, where our DFT code's match a calculation with all the electrons."}, "notes": ["Sites are numbered by element in the order of the structure's list, and are given only where an element's atoms differ by 0.05 e or more.", "A Bader charge is not an oxidation state: in a salt it's usually smaller, and in an alloy it also counts how the atoms share the space.", "Our own script averages the atoms' charges, and gives any maximum of the density on a bond between two like atoms of a non-metal or metalloid to those atoms.", "Electrons between the atoms, as in an electride, count as an atom's unless the density has a maximum there."], "values": {"mean_charges_e": {"Ti": 1.41, "Ru": -1.54, "Ga": -0.77}, "charges_of_unlike_sites_e": {"Ru1": -1.61, "Ru2": -1.45, "Ru3": -1.59}, "mean_basin_volumes_Å3": {"Ti": 9.4, "Ru": 20.3, "Ga": 17.0}}, "structure": {"cell": {"a": 4.342, "b": 6.185, "c": 13.047}, "sites": [["Ti", "4g", 0, 0.2428, 0], ["Ti", "8l", 0, 0.2523, 0.331], ["Ru", "2b", 0, 0.5, 0.5], ["Ru", "4i", 0, 0, 0.1677], ["Ru", "4j", 0.5, 0, 0.3357], ["Ga", "2c", 0.5, 0.5, 0]], "relaxed_in": "r²SCAN", "starting_structure": "a calculated one from the Alexandria database"}, "ground_state": {"method": "r²SCAN", "program": "our DFT code", "energy_above_hull_meV_per_atom": 49, "magnetic_order": "none"}, "run_times": {"this_property": ["Our DFT code, r²SCAN single point with Bader charges (12 atoms, 480 k-points): 52 s on 4 vCPUs (AMD EPYC)."]}}